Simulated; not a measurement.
{"formula": "NbCo4Cu", "space_group": "F-43m", "property": "magnetic ground state among collinear orders", "method": {"name": "r²SCAN", "program": "dft", "known_error": "On metals of V to Ni other than oxides and halides in our tests, it told rightly whether a magnet has a net moment or is an antiferromagnet in 82 of 96, made strong magnets' net moments 14% too large on average, and gave moments to 13 of 22 that have no magnetic order. Its competing phases and elements may have used any of our builds. Put on one zero, their energies agreed within 0.13 meV per atom in nine of ten, but about one magnetic run in fifty ended in another state."}, "notes": ["The moments are spins alone, and a site's is that within a sphere whose radius is about 0.4 of its atom's shortest bond.", "Moments that are too large can reverse the polarisation's sign, as they do in iron.", "r²SCAN puts the magnetic metals Cr, Fe and Co too low in energy beside many of their compounds, so one that has been made can seem unstable, most of all where that element is among its competing phases.", "In our tests r²SCAN made most magnetic metals' net moments too large, a few by over half. A weak moment can be several times too large, and even a large one may not be real."], "caution": "Some of these results are doubtful; see the notes after them.", "structure": {"cell": {"a": 6.632}, "sites": [["Nb", "4a", 0, 0, 0], ["Co", "16e", 0.625, 0.625, 0.625], ["Cu", "4c", 0.25, 0.25, 0.25]], "relaxed_in": "r²SCAN", "starting_structure": "a calculated one from the Alexandria database"}, "values": {"magnetic_order": "ferrimagnetic", "kind_of_order_is_decided_in_this_method": true, "net_moment_μB_per_formula_unit": 5.65, "magnetisation_T": 0.9, "site_moments_μB": {"Nb": -0.56, "Co": 1.72, "Cu": -0.05}, "spin_polarisation_at_fermi_level_percent": -56, "list_of_orders": [{"order": "parallel spins on Co with Nb opposed", "energy_meV_per_magnetic_atom": 0}, {"order": "spins opposed in 1/4 of the Co–Co pairs at 2.34 Å and half at 4.06 Å", "energy_meV_per_magnetic_atom": 54}, {"order": "spins opposed in 1/3 of the Co–Co pairs at 2.34 Å and 2/3 at 4.06 Å", "energy_meV_per_magnetic_atom": 89}, {"order": "spins opposed in 2/3 of the Co–Co pairs at 2.34 Å and 1/3 at 4.06 Å (1.3 μB on Co)", "energy_meV_per_magnetic_atom": 162}]}, "ground_state": {"method": "r²SCAN", "program": "dft", "energy_above_hull_meV_per_atom": 62}, "notes_on_the_results": {"notes": ["By their coarse meshes of k-points, the list's energies can be several meV off.", "The polarisation is averaged over about 0.1 eV, and is negative since it favours the minority spin.", "This is the lowest state found from nine collinear starts. The list's distances and energies, per Co, are from rougher runs with fewer k-points, on the structure relaxed from parallel spins. With the two compared states relaxed and with the full k-points, the best other state whose large spins aren't parallel lies 33 meV per Co higher. The list leaves out further states, from +99 up.", "The best other state, which lay at +54 meV per Co in the rougher runs, has relaxed into a structure that differs from the ground state's by a strain of up to 2.5% and shifts of up to 0.04 Å. A start with parallel spins that is relaxed from there reaches no clearly lower form."]}}